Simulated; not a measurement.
{"formula": "La12Sn5S28", "space_group": "P1", "property": "orbital make-up of the electronic states", "method": {"name": "r²SCAN+rVV10, with Löwdin's projections of the states", "program": "our DFT code", "known_error": "In our tests on 61 crystals, our DFT code and VASP agreed within 0.05 eV on a centre and 1 point on a share nine times in ten, but another choice of orbitals often changes a share by 10 to 60% of itself, and typically moves a centre by 0.1 eV, or by 0.3 for an early metal's d and 0.7 for a metal's p."}, "notes": ["Our DFT code projects the states on free atoms' orbitals, made orthogonal by Löwdin's method, and our own script averages over energy, so counts and shares are approximate.", "A shell's centre is the mean energy of the middle 80% of its filled states, over all its element's atoms, and its marks are the means around their 10% and 90% points. Its count includes its share of the bonds, so a formally empty shell has one too.", "Energies are from the valence-band top, and states are counted down to −12 eV, or −17 for La 5d, Sn 5s, Sn 5p and S 3p. A shell may have gaps between its marks, so its centre is a mean and needn't be a level. Weight in a distant band can pull a mark far out, and the centre too.", "The shares of the highest filled and the lowest empty state are means over any states that are degenerate with them. Those within 0.3 eV can differ, since a flatter band nearby can outweigh that state.", "The rest of the states lies in shells that aren't named, such as most elements' outer s, or in no orbital, as between the atoms. Most metals' empty p shells aren't projected on, so their neighbours' counts and shares take in part of that weight.", "The d shell of La is wide enough to take in part of the neighbours' states, so its weight in the filled states can be too high.", "The f shell of La is empty in the free atom, so its count is mixed in from other states, and its weight in the filled states depends much on the projection.", "r²SCAN puts the empty f levels of La too low, so their share of the lowest empty states can be too high.", "These states are calculated without spin–orbit coupling, which would split Sn 5p.", "The remaining notes are on the crystal's structure and ground state.", "The gap in r²SCAN+rVV10 is typically 20 to 30% too narrow, by our tests."], "values": {"filled_shells": {"La 5d": {"electrons_per_atom": 1.7, "centre_eV": null, "lower_mark_eV": null, "upper_mark_eV": -0.9}, "La 4f": {"electrons_per_atom": 0.2, "centre_eV": -1.32, "lower_mark_eV": -4.6, "upper_mark_eV": -0.3}, "Sn 5s": {"electrons_per_atom": 1.1, "centre_eV": -8.18, "lower_mark_eV": -12.9, "upper_mark_eV": -5.3}, "Sn 5p": {"electrons_per_atom": 2.0, "centre_eV": null, "lower_mark_eV": null, "upper_mark_eV": -2.1}, "S 3p": {"electrons_per_atom": 4.7, "centre_eV": -1.88, "lower_mark_eV": -4.1, "upper_mark_eV": -0.5}}, "shares_within_0.3_eV_of_the_valence_band_top_percent": {"S 3p": 89, "La 5d": 5, "La 4f": 3, "the rest": 3}, "shares_within_0.3_eV_of_the_conduction_band_bottom_percent": {"S 3p": 39, "Sn 5s": 33, "La 5d": 16, "La 4f": 4, "Sn 5p": 1, "the rest": 8}, "shares_of_the_highest_filled_state_percent": {"S 3p": 92, "La 5d": 3, "La 4f": 1, "the rest": 3}, "shares_of_the_lowest_empty_state_percent": {"S 3p": 36, "Sn 5s": 35, "La 5d": 19, "La 4f": 3, "the rest": 7}}, "structure": {"cell": {"a": 10.284, "b": 11.934, "c": 11.944, "alpha": 61.2, "beta": 64.5, "gamma": 64.47}, "sites": [["La", "1a", 0, 0, 0], ["La", "1a", -0.0028, 0.4896, 0.534], ["La", "1a", 0.0794, 0.7216, 0.7184], ["La", "1a", 0.0927, 0.1871, 0.2324], ["La", "1a", 0.2083, 0.0644, 0.5941], ["La", "1a", 0.2322, 0.5702, 0.0724], ["La", "1a", 0.4959, 0.446, 0.484], ["La", "1a", 0.5151, 0.9589, 0.961], ["La", "1a", 0.6437, 0.8303, 0.3273], ["La", "1a", 0.647, 0.2986, 0.8358], ["La", "1a", 0.7197, 0.533, 0.0347], ["La", "1a", 0.731, 0.0215, 0.5525], ["Sn", "1a", 0.1959, 0.8336, 0.2814], ["Sn", "1a", 0.2015, 0.337, 0.7885], ["Sn", "1a", 0.5271, 0.759, 0.6979], ["Sn", "1a", 0.5332, 0.2557, 0.1983], ["Sn", "1a", 0.865, 0.4878, 0.3012], ["S", "1a", 0.0074, 0.4813, 0.0677], ["S", "1a", 0.0301, 0.9908, 0.5248], ["S", "1a", 0.1079, 0.327, 0.3697], ["S", "1a", 0.1316, 0.8191, 0.8628], ["S", "1a", 0.1959, 0.6435, 0.4787], ["S", "1a", 0.1975, 0.1416, 0.9793], ["S", "1a", 0.2851, 0.2994, 0.5831], ["S", "1a", 0.2955, 0.7967, 0.076], ["S", "1a", 0.3407, 0.4746, 0.7546], ["S", "1a", 0.3562, 0.9568, 0.2405], ["S", "1a", 0.3785, 0.2907, 0.0734], ["S", "1a", 0.385, 0.7939, 0.5626], ["S", "1a", 0.434, 0.9626, 0.7368], ["S", "1a", 0.436, 0.4617, 0.2371], ["S", "1a", 0.5239, 0.0708, 0.4003], ["S", "1a", 0.5385, 0.5562, 0.8833], ["S", "1a", 0.5907, 0.1773, 0.717], ["S", "1a", 0.6255, 0.6525, 0.2342], ["S", "1a", 0.7022, 0.0068, 0.0486], ["S", "1a", 0.7118, 0.496, 0.5376], ["S", "1a", 0.7599, 0.7924, 0.8346], ["S", "1a", 0.7697, 0.2979, 0.3399], ["S", "1a", 0.7729, 0.7641, 0.5417], ["S", "1a", 0.7751, 0.2675, 0.0423], ["S", "1a", 0.9511, 0.9887, 0.2701], ["S", "1a", 0.9597, 0.5002, 0.7846], ["S", "1a", 0.9627, 0.6748, 0.2574], ["S", "1a", 0.9648, 0.2072, 0.7484]], "relaxed_in": "r²SCAN+rVV10", "starting_structure": "a calculated one from the Materials Project"}, "ground_state": {"method": "r²SCAN+rVV10", "program": "our DFT code", "energy_above_hull_meV_per_atom": 25, "magnetic_order": "none"}, "notes_on_the_results": {"notes": ["Part of La 5d lies far down, among the s bands, which pull its lower mark down to −11.5 eV, and can pull its centre too, which comes out at −3.25 eV, so neither is given as a value.", "Part of Sn 5p lies far down, among the s bands, which pull its lower mark down to −12.4 eV, and can pull its centre too, which comes out at −5.82 eV, so neither is given as a value."]}, "run_times": {"this_property": ["Our DFT code, r²SCAN+rVV10 single point with density of states (45 atoms, 3×3×3 k-mesh, 252-point k-mesh for the density of states): 19 min on 16 vCPUs (AMD EPYC)."]}}